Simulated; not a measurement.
{"formula": "La5Sn3", "space_group": "P6_3/mcm", "property": "surface energy and work function", "of": {"face": "(0 0 0 1)", "termination": "half a plane of La, with La3Sn3 at 1.73 Å beneath it as cut"}, "method": {"name": "r²SCAN on a slab", "program": "dft", "known_error": "In our r²SCAN tests on four faces of Fe and Ni, work functions were 0.25 to 1.0 eV too low, and Fe's mean surface energy matched measurement; other magnets' are untested."}, "notes": ["The slab was started in the crystal's magnetic order, and no other was tried at the face.", "The surface stress is rough: in our test on one face of a metal, it went from 0.8 to 1.9 N/m with the mesh and the thickness.", "The moments are sizes, for each element's outermost atoms, however deep those lie. Each is within a sphere whose radius is about 0.4 of its atom's shortest bond, so a change in that bond at the face changes the value by that alone.", "The cut leaves half of one plane on each side, and a face that ends in a whole plane can have very different values.", "The cut breaks 15.0 La–Sn (3.46 to 3.66 Å) and 10.0 La–La (3.47 to 4.00 Å) bonds per nm², for the two new faces together.", "The slab is bare and stoichiometric. A learned potential (PET-OMat) chose its cut and starting positions, from which r²SCAN relaxed it. A reconstruction may have been missed, and no other thickness was tried.", "The values leave out spin–orbit coupling.", "The remaining notes are on the crystal's structure and ground state.", "r²SCAN can give a metal moments that are too large, or that the real one lacks, and can choose the wrong order."], "values": {"surface_energy_J_per_m2": 0.76, "work_function_eV": 2.6, "tensile_surface_stress_averaged_over_directions_N_per_m": 0.2, "outer_atoms_move_out_from_slab_middle_A": {"La": -0.2}, "moment_within_spheres_of_topmost_atoms_μB": {"La": 0.29}, "their_moment_within_spheres_in_the_crystal_μB": {"La": 0.33}}, "structure": {"cell": {"a": 9.624, "c": 6.936}, "sites": [["La", "4d", "1/3", "2/3", 0], ["La", "6g", 0.2619, 0, 0.25], ["Sn", "6g", 0.6167, 0, 0.25]], "relaxed_in": "r²SCAN", "starting_structure": "a calculated one from the Materials Project", "slab": {"atoms": 32, "thickness_A": 13.9, "surface_cell": {"a": 9.62, "b": 9.62, "gamma": 120.0}}}, "ground_state": {"method": "r²SCAN", "program": "dft", "energy_above_hull_meV_per_atom": 0, "magnetic_order": "ferromagnetic"}, "notes_on_the_results": {"notes": ["Another cut of this face gives 0.76 J/m², as the mean of its two sides."]}, "run_times": {"this_property": ["The learned potential PET-OMat, first guess at the structure, which DFT may not use (16 atoms): 11 s on 4 vCPUs (AMD EPYC).", "The learned potential PET-OMat, screening and relaxations of candidate slabs, 3 runs (at most 96 atoms): from 51 s (1 face) to 5.0 min (12 faces) on 16 vCPUs, summing to 6.9 min.", "r²SCAN relaxation in a fixed cell, 5 runs (32 atoms, spin-polarised, cell with vacuum): from 86 s (16 k-points, 5 steps) to 4.5 min (16 k-points, 8 steps) on 16 vCPUs (AMD EPYC), summing to 16 min.", "r²SCAN single point, 8 runs (spin-polarised): from 57 s (16 atoms, 360 k-points) to 5.9 min (16 atoms, 384 k-points) on 16 vCPUs, summing to 25 min.", "Together these used 13 vCPU-hours.", "These runs were for 5 cuts of its faces together."]}}